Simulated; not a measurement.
{"formula": "Y3CSb", "space_group": "Cmcm", "property": "electron–phonon coupling and superconductivity", "method": {"name": "An attempt at harmonic phonons and their coupling to the electrons by linear response in r²SCAN, without spin–orbit coupling, and then at the isotropic Eliashberg equations, with an assumed μ* of 0.13, the conventional value (arXiv:cond-mat/9604124), which we take at the phonons' root mean square energy", "program": "dft", "known_error": "In our tests on 39 superconductors it gave 0.3 to 5.5 times the measured transition temperature, and typically 1.3 times, on 20 its λ was typically 1.5 times the value inferred from experiment, and a few metals that hardly superconduct, or don't, got transitions of up to 12 K."}, "notes": ["The remaining notes are on the crystal's structure and ground state.", "r²SCAN can give a metal moments that are too large, or that the real one lacks, and can choose the wrong order."], "caution": "Some of these results are doubtful; see the notes after them.", "structure": {"cell": {"a": 3.887, "b": 12.644, "c": 9.631}, "sites": [["Y", "4c", 0, 0.052, 0.25], ["Y", "8f", 0, 0.3765, 0.0494], ["C", "4a", 0, 0, 0], ["Sb", "4c", 0, 0.7474, 0.25]], "relaxed_in": "r²SCAN", "starting_structure": "a calculated one from the Open Quantum Materials Database"}, "values": {"electron_phonon_coupling_lambda": null, "superconducting_temperature_K": null}, "ground_state": {"method": "r²SCAN", "program": "dft", "energy_above_hull_meV_per_atom": 0, "magnetic_order": "antiferromagnetic"}, "notes_on_the_results": {"notes": ["No value is given. The ground state has moments, which a run in PBEsol didn't keep, and this calculation is of the crystal without them.", "Its Fermi surface has features that are too fine for the mesh. There were 2 runs, in which the phonons' mesh, the k-points and the Fermi surface's mesh stood for supercells of the following widths. At 12, 35 and 94 Å, the Fermi surface wasn't well resolved, and λ was 0.85. At 12, 35 and 141 Å, the same happened. No larger mesh was tried, by our limits on a calculation's memory and time. The run's numbers follow all the same. They may be far off.", "The DFT code relaxed the crystal again in r²SCAN, where its volume is 0.5% larger. Linear response gave its harmonic phonons and their coupling to the electrons, on a mesh that stands for a supercell 12 Å wide. The electrons' smearing of 0.4 eV, with which the phonons were calculated, can hide a weak charge-density wave. For the sums over the Fermi surface, the phonons and their coupling were interpolated onto a much denser mesh.", "Coupling: λ = 0.85, with 1.08 states per eV per atom at r²SCAN's Fermi level. The density of states is averaged over much less than 0.1 eV, and a mean over that range differs from it. The phonons that couple have a logarithmic mean of 14.0 meV and a root mean square of 20.4 meV, so λ⟨ω²⟩ = 352 meV². That product goes inversely as the mass of the atoms that move, so it weighs light atoms most, and compares the strength of scattering only between crystals of like masses. The highest phonon is 57.3 meV.", "Phonons under 12.7 meV give half of λ. By wavevector, the 30% of the zone that couples most strongly gives half. The three lowest of the 30 branches give 30%. By the atoms that move, Y gives 0.48, C gives 0.11 and Sb gives 0.26.", "Transition: the isotropic Eliashberg equations give 6.5 K with an assumed repulsion of μ* = 0.13 at the phonons' root mean square energy, 8.2 K with 0.10 and 5.0 K with 0.16. McMillan's formula gives 7.0 K, and Allen and Dynes's 7.4 K.", "The anisotropic equations, which let the gap vary over the Fermi surface as it can in a clean crystal, and follow the density of states away from the Fermi level, give 8.3 K. At a quarter of that temperature, the middle 90% of the states at the Fermi level have gaps of 0.99 to 1.93 meV, a spread of 76% of their mean.", "The coupling makes the electrons 1 + λ = 1.85 times as heavy, and with that their heat capacity over the temperature is γ = 23.62 mJ/(mol K²) per formula unit. The bands alone give a plasma energy of E = 1.6 eV and a Fermi speed of v = 0.14 × 10⁶ m/s, in the mean over directions. Without defects, the London penetration depth is then ħc√(1 + λ)/E = 172 nm. Mitrović's fit gives a superconducting gap of Δ = 1.04 meV for the isotropic transition, and so a coherence length of ħv/(πΔ(1 + λ)) = 15.6 nm.", "With an eighth of the points on the mesh for the Fermi surface, λ comes out within 1%, and the transition within 0.1 K. The density of states on the mesh for the Fermi surface is 27% above the converged one, so λ is probably about as much too high. The figure that is given for the states at the Fermi level is the converged one, and not the mesh's. These numbers are from the run at 12, 35 and 141 Å. At q = (0, 0, 0.5), q = (0, 1, 0), q = (0.5, 0.5, 0) and q = (0.5, 0.5, 0.5) in the reciprocal axes of the cell that is given, where a distortion would double the primitive cell, the phonons are merely interpolated, so an instability there could be missed.", "The Fermi level lies on a narrow peak, where the density of states is 46% above its mean over about 0.2 eV either way. The smeared phonons don't feel that peak, and scattering would wash it out, so λ may be too high. Spin fluctuations are left out, and if they are strong here they would lower the transition, or remove it."]}, "run_times": {"this_property": ["r²SCAN single point, 2 runs (10 atoms): 10 s (48 k-points) and 38 s (432 k-points) on 4 vCPUs (Intel Xeon).", "r²SCAN relaxation (10 atoms, 160 k-points, 5 steps): 13 s on 16 vCPUs (Intel Xeon).", "r²SCAN DFPT electron–phonon coupling with its ground state, Boltzmann resistivity and Eliashberg equations, 2 runs (10 atoms, 162 k-points, 6-point q-mesh): 63 min (3,072-point fine k- and q-mesh) and 75 min (10,368-point fine k- and q-mesh) on 60 vCPUs (Intel Xeon).", "Together these used 139 vCPU-hours."]}}